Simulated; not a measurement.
{"title": "Next cycle's ligand exchange, on β-Si₃N₄(0001) with 6.0 NH₂ and 6.0 NH per nm²: first GaMe₃ binds at N–H and loses Me as CH₄; then NH₃ replaces the grafted group's Me with NH₂, releasing CH₄ (twice); and in this step WF₆ binds at the grafted group's N–H and loses F as HF", "sort": "next cycle's ligand exchange", "process": "Steps of this sort occur in a precursor's half-cycle of atomic layer deposition. These molecules and this surface are one of many combinations that were calculated for comparison, and need not be a working process.", "equation": "Ga–N–H* + WF₆ → Ga–N–WF₅* + HF", "notation": "A star marks what is bound to the surface. The atoms before a grafted atom count the surface's hydrogens that its ligands have taken, and it may be bonded to more. Me is methyl.", "surface": "β-Si₃N₄(0001) with 6.0 NH₂ and 6.0 NH per nm², carrying the product of N–H* + GaMe₃ → N–GaMe₂* + CH₄, and then of N–GaMe₂* + NH₃ → N–GaMe(NH₂)* + CH₄, and then of N–GaMe(NH₂)* + NH₃ → N–Ga(NH₂)₂* + CH₄. Its Ga atom is bonded to one N and one NH₂ of the face's own", "molecules": ["GaMe₃, trimethylgallium (TMGa)", "NH₃, ammonia", "WF₆, tungsten hexafluoride", "HF, hydrogen fluoride"], "series": [{"series": "on β-Si₃N₄(0001) with 6.0 NH₂ and 6.0 NH per nm², at a grafted M–NH₂: WF₆ binds at N–H and loses F as HF", "what_changes": "the hydroxide or amide that is grafted beneath", "here": "Ga(NH₂)₂"}], "method": {"slab": "The slab was cut from the bulk crystal, with five atomic planes. Its lowest layers are held at the bulk's places, and their cut bonds are capped with H. Its top was annealed with the learned potential PET-MAD-S 1.6, and r²SCAN+rVV10 then chose among several forms. The cell has r²SCAN+rVV10's own lattice constants. The crystal's own narrow channels run straight through the slab, to its held back. For this record DFT relaxed all but the 60 held atoms of the slab's 165 (GaSi₄₅N₇₁H₄₈), in a periodic cell of 13.16 by 13.16 Å at 120° (1.50 nm²) that is 27.5 Å high. Any DFT that went into making the slab beforehand, as for its lattice constants, was done in our DFT code, another plane-wave PAW code.", "dft": "Plane-wave PAW DFT in VASP 6.6.1, with a cutoff of 500 eV, the Γ point alone, Gaussian smearing of 0.01 eV and a dipole correction. Each gas is one molecule in a box, at the same cutoff. The PAW datasets are VASP's F_GW_new, Ga_d, H_GW, N_GW_new, Si and W_sv_GW, whose projectors are applied in real space on slabs. Structures were converged on r²SCAN+rVV10's own forces, to 0.03 eV/Å unless a doubt says otherwise, by our optimiser, in which a learned potential only chooses the next point. Each energy is then a single point from a fresh start, with its total moment held at a whole number. Where a closed shell on a slab had orbitals that polarise easily, or a narrow gap, a start with opposed moments was tried too, and a triplet if that won, if the gap was narrow or, in r²SCAN+rVV10, if one atom had filled and empty levels close together. A molecule with a small gap was tried at other total moments. Other methods began from r²SCAN+rVV10's moments, and on a slab kept an open shell's total. The lowest state is given, and that search can miss a lower one. The values in HSE06-D3(BJ), rev-vdW-DF2 and RPBE are such single points on r²SCAN+rVV10's structures, and not those methods' own minima or saddles. RPBE has no dispersion term, so can put a state that dispersion binds, as it does a large adsorbed molecule, far too high. Short launches in RPBE start each run, seed its spins, and print the charges of r²SCAN+rVV10's orbitals, which they then hold still. Their energies and forces, of which VASP can warn, aren't used.", "search": "Paths were searched with the potential PET-MAD (PET-MAD-S 1.6, learned from r²SCAN without spin), with D3(BJ) added. From 14 choices of reacting atoms it relaxed 224 poses with the bonds half made, tried to climb from 32 of them to saddles, and drove the bonds from 20 other starts, and found 40 paths, repeats included. The choices were of these sorts: at an NH₂ bonded to one Ga, with that group's own hydrogen; at an NH₂ bonded to one Ga, with the proton brought to an NH₂ bonded to one Si; at an NH₂ bonded to one Ga, with the proton brought to an NH bonded to two Si; at an NH₂ bonded to one Ga, with the proton brought to an NH₂ bonded to one Ga. A second learned potential made 190 further searches for saddles and relaxed 200 poses of the adsorbed gas. The path that is given began as the second potential's proposal. 7 of the lowest paths were then tried in DFT. The record gives one that runs downhill from the gas if there is one, and otherwise the lowest, preferring those without side reactions. Each saddle has a negative curvature in DFT, and was followed down on both sides. A lower path, or another reaction altogether, may exist. Any barrier between the gas and the path's start wasn't searched for in DFT.", "clusters": "A value “on a cluster” is the slab's in HSE06-D3(BJ), plus the named method's less HSE06-D3(BJ)'s on H22F6GaN7Si4W, which is cut from each structure around the reacting atoms, with H on its 13 cut bonds. A gas is its own cluster. Those runs are PySCF's, all-electron and scalar-relativistic (X2C), with density fitting and no counterpoise correction. The functionals are in x2c-TZVPPall with added diffuse functions, and the VV10 and rVV10 terms are evaluated on densities that were converged without them. Whatever the cluster leaves out, such as most of a molecule's binding by dispersion, stays the hybrid's. As a test of the cut, the change from r²SCAN+rVV10 to HSE06-D3(BJ) in the barrier differs by 0.01 eV between cluster and slab, or 1% of that value. In six other cases, ωB97M-V's values on a cluster lay a mean 0.07 eV (6%) from its values on the whole slab in our DFT code, mostly binding more, and 0.19 eV (25%) for one adsorption.", "zero_point_terms": "They are harmonic, from the vibrations of 15 atoms at and around the reacting bonds, with all the others held. Each is for r²SCAN+rVV10's own states, and needn't suit a method whose value is between others. DFT's are from central differences of 0.03 Å, which soften the turning of an X–H, so that a free H₂'s or HF's reads up to about 200i cm⁻¹. "}, "known_errors": ["This sort of step missed our check against measurements. Against 4 measured apparent activation energies, of silanes with silica's OH and of water with Al–CH₃, with zero-point terms added, r²SCAN+rVV10 was off by 0.27 eV on average (31% of their mean size), and too low in 2. On the same structures the error was 0.26 eV (30%) in HSE06-D3(BJ), 0.28 eV (33%) in rev-vdW-DF2, 0.48 eV (56%) in RPBE. Of 5 differences over 0.3 eV between those cases, r²SCAN+rVV10 had the right sign in 3, and was off by 0.45 eV (55%) on average. One reference was measured in supercritical CO₂, and one is our slope through two measured rates. No barrier of a metal precursor, or on a nitride, was checked. As a rough test of energies, one molecule's ligand exchanges in r²SCAN+rVV10 released this share of a whole cycle's measured heat, which includes the film's condensation: 72% for Al₂O₃. These checks, and any counts of repeated searches, are from calculations in our DFT code, another code. On our DFT code's structures for 81 cases, VASP's barriers and energies differed from that code's by a mean 0.016 eV in r²SCAN+rVV10 (1.4% of their mean size), by 0.009 eV or less in HSE06-D3(BJ) and RPBE (under 1%), and by 0.031 eV in rev-vdW-DF2 (3%). In the 38 quickest of 64 cases that were repeated whole, r²SCAN+rVV10's values differed by a median 0.013 eV (1%). But three of those searches ended with another path or site, and had values up to fourfold, or 1.5 eV, apart.", "In 97 random steps of this kind, searched with one potential, a second search with twice the tries found a path more than 0.1 eV lower, or one with no barrier, in 16, where barriers averaged 0.9 eV. Three slower ones hadn't ended, and neither search can find a mechanism that wasn't among its routes.", "In our DFT code, a finer k-mesh moved barriers and reaction energies by under 0.01 eV on average (under 1%), and by 0.17 eV at most.", "Energies are electronic ones, extrapolated to no smearing, with no zero-point, thermal or entropy terms and no spin–orbit coupling. They hold for this slab and coverage, and the slab's size wasn't varied for this case."], "reacting_bonds": {"site_and_mechanism": "at an NH₂ bonded to one Ga, with the proton brought to an NH bonded to two Si (as the search began, since a pair that it drew together doesn't meet on the path)", "bonds_to_form": ["W166–N158"], "bonds_to_break": ["N158–H160", "W166–F168"], "pairs_that_the_search_drew_together": ["H160–F168", "H160–N98"]}, "outcome": "Three saddles were found on the path. The path's largest rise is from the adsorbed complex to the products apart.", "values": [{"quantity": "barrier", "definition": "The energy of saddle 1 less that of the adsorbed complex. It's the path's largest rise from a minimum to a later saddle. The path itself starts 0.37 eV above the latter, and no barrier between those two was calculated. In RPBE and ωB97M-V on a cluster, another of the path's saddles or minima gives a larger value, which is the one given.", "eV": {"r²SCAN+rVV10": 0.72, "HSE06-D3(BJ)": 0.75, "rev-vdW-DF2": 0.71, "RPBE": 0.95, "ωB97M-V on a cluster": 0.81}, "agreement": "The slab's 3 methods with dispersion span 0.04 eV, or 6% of r²SCAN+rVV10's value.", "zero_point_term_to_add_eV": {"r²SCAN+rVV10": 0.0}}, {"quantity": "saddle's energy from the gas", "definition": "The energy of saddle 1 less that of the reactants apart. It's negative where the saddle lies below the gas's level. In RPBE and ωB97M-V on a cluster, another of the path's saddles or minima gives a larger value, which is the one given.", "eV": {"r²SCAN+rVV10": -0.77, "HSE06-D3(BJ)": -0.67, "rev-vdW-DF2": -0.52, "RPBE": 0.54, "ωB97M-V on a cluster": -0.7}, "agreement": "The slab's 3 methods with dispersion agree on the sign, and span 0.25 eV, or 32% of r²SCAN+rVV10's value. RPBE, without dispersion, has the opposite sign to r²SCAN+rVV10.", "zero_point_term_to_add_eV": {"r²SCAN+rVV10": 0.02}}, {"quantity": "reverse barrier, out of an earlier well", "definition": "The energy of saddle 1 less that of intermediate 1. It's the largest such rise on the way back from the path's end. In RPBE, another of the path's saddles or minima gives a larger value, which is the one given. Intermediate 1 comes before the step's own change is complete, and from the path's end back to it the largest rise is only 0.41 eV in r²SCAN+rVV10.", "eV": {"r²SCAN+rVV10": 0.63, "HSE06-D3(BJ)": 0.61, "rev-vdW-DF2": 0.57, "RPBE": 0.57, "ωB97M-V on a cluster": 0.64}, "agreement": "The slab's 3 methods with dispersion span 0.06 eV, or 10% of r²SCAN+rVV10's value.", "zero_point_term_to_add_eV": {"r²SCAN+rVV10": -0.07}}, {"quantity": "largest rise", "definition": "Each method's own largest rise from one state to a later one, between the reactants and the products, among the states that it calculated. In r²SCAN+rVV10 it's from the adsorbed complex to the products apart.", "eV": {"r²SCAN+rVV10": 0.84, "HSE06-D3(BJ)": 0.75, "rev-vdW-DF2": 0.71, "RPBE": 0.95, "ωB97M-V on a cluster": 0.81}, "agreement": "The slab's 3 methods with dispersion span 0.13 eV, or 15% of r²SCAN+rVV10's value.", "zero_point_term_to_add_eV": {"r²SCAN+rVV10": -0.13}}, {"quantity": "adsorption energy", "definition": "The energy of the adsorbed complex less that of the reactants apart. It's negative where the gas binds, before it reacts. Only places near the reacting sites were searched.", "eV": {"r²SCAN+rVV10": -1.5, "HSE06-D3(BJ)": -1.43, "rev-vdW-DF2": -1.24, "RPBE": -0.41, "ωB97M-V on a cluster": -1.52}, "agreement": "The slab's 3 methods with dispersion agree on the sign, and span 0.26 eV, or 17% of r²SCAN+rVV10's value. RPBE, without dispersion, has the same sign as r²SCAN+rVV10.", "zero_point_term_to_add_eV": {"r²SCAN+rVV10": 0.03}}, {"quantity": "reaction energy", "definition": "The energy of the products apart less that of the reactants apart. It's negative where the step releases energy. The surface after was relaxed from this path's end, and may not be in its lowest form.", "eV": {"r²SCAN+rVV10": -0.66, "HSE06-D3(BJ)": -0.81, "rev-vdW-DF2": -0.55, "RPBE": 0.15, "ωB97M-V on a cluster": -0.81}, "agreement": "The slab's 3 methods with dispersion agree on the sign, and span 0.26 eV, or 39% of r²SCAN+rVV10's value. RPBE, without dispersion, has the opposite sign to r²SCAN+rVV10.", "zero_point_term_to_add_eV": {"r²SCAN+rVV10": -0.11}}, {"quantity": "reaction energy before anything leaves", "definition": "The energy of the path's end less that of the reactants apart.", "eV": {"r²SCAN+rVV10": -1.19, "HSE06-D3(BJ)": -1.13, "rev-vdW-DF2": -1.0, "RPBE": -0.02, "ωB97M-V on a cluster": -1.1}, "agreement": "The slab's 3 methods with dispersion agree on the sign, and span 0.19 eV, or 16% of r²SCAN+rVV10's value.", "zero_point_term_to_add_eV": {"r²SCAN+rVV10": -0.04}}, {"quantity": "desorption energy of what leaves", "definition": "The energy of the products apart less that of the path's end. It includes the surface's relaxation afterwards, and no barrier to it was searched for.", "eV": {"r²SCAN+rVV10": 0.53, "HSE06-D3(BJ)": 0.33, "rev-vdW-DF2": 0.46, "RPBE": 0.17, "ωB97M-V on a cluster": 0.29}, "agreement": "The slab's 3 methods with dispersion agree on the sign, and span 0.20 eV, or 38% of r²SCAN+rVV10's value. RPBE, without dispersion, has the same sign as r²SCAN+rVV10.", "zero_point_term_to_add_eV": {"r²SCAN+rVV10": -0.06}}], "rate_constants": {"about": "log₁₀ of rates in s⁻¹ over one saddle at one site, by harmonic transition-state theory. Each takes its method's energies, and r²SCAN+rVV10's quantum vibrations of the atoms that the zero-point terms cover, with those under 50 cm⁻¹ raised to that. The spread is that of the methods with dispersion. It isn't the whole error, since tunnelling, other paths, anharmonic motion and the other atoms' entropy are left out. None is given where a barrier is too low for the theory, or from a molecule that the method binds by under 3kT. They haven't been checked against measurements, and aren't rates of growth or etching.", "tables": [{"of": "From the gas over saddle 1. It's for a free site and an ideal gas at 1 Torr, and holds while adsorbed molecules mostly desorb again. None is given where they would mostly fill the site. In RPBE and ωB97M-V on a cluster another saddle or minimum gives a larger rise, so there the step is probably slower. The products lie above this saddle, so the whole step can be far slower.", "rates": [{"celsius": 300, "log10_per_second": {"r²SCAN+rVV10": null, "HSE06-D3(BJ)": null, "rev-vdW-DF2": 4.4, "RPBE": -2.5, "ωB97M-V on a cluster": null}}, {"celsius": 400, "log10_per_second": {"r²SCAN+rVV10": null, "HSE06-D3(BJ)": null, "rev-vdW-DF2": 3.8, "RPBE": -2.0, "ωB97M-V on a cluster": null}}]}, {"of": "From the adsorbed complex over saddle 1. The molecule can desorb instead, so this doesn't rank gases by how readily they react. In RPBE and ωB97M-V on a cluster another saddle or minimum gives a larger rise, so there the step is probably slower. The products lie above this saddle, so the whole step can be far slower.", "rates": [{"celsius": 100, "log10_per_second": {"r²SCAN+rVV10": 2.3, "HSE06-D3(BJ)": 1.9, "rev-vdW-DF2": 2.4, "RPBE": 3.1, "ωB97M-V on a cluster": 2.0}, "spread_in_decades": 0.5}, {"celsius": 200, "log10_per_second": {"r²SCAN+rVV10": 4.4, "HSE06-D3(BJ)": 4.1, "rev-vdW-DF2": 4.5, "RPBE": 5.0, "ωB97M-V on a cluster": 4.1}, "spread_in_decades": 0.4}, {"celsius": 300, "log10_per_second": {"r²SCAN+rVV10": 5.7, "HSE06-D3(BJ)": 5.5, "rev-vdW-DF2": 5.8, "RPBE": 6.2, "ωB97M-V on a cluster": 5.5}, "spread_in_decades": 0.3}, {"celsius": 400, "log10_per_second": {"r²SCAN+rVV10": 6.7, "HSE06-D3(BJ)": 6.5, "rev-vdW-DF2": 6.7, "RPBE": 7.1, "ωB97M-V on a cluster": 6.5}, "spread_in_decades": 0.2}]}, {"of": "Backwards from intermediate 1 over saddle 1. In RPBE another saddle or minimum gives a larger rise, so there the step is probably slower.", "rates": [{"celsius": 100, "log10_per_second": {"r²SCAN+rVV10": 5.7, "HSE06-D3(BJ)": 5.9, "rev-vdW-DF2": 6.5, "RPBE": null, "ωB97M-V on a cluster": 5.5}, "spread_in_decades": 1.0}, {"celsius": 200, "log10_per_second": {"r²SCAN+rVV10": 7.4, "HSE06-D3(BJ)": 7.5, "rev-vdW-DF2": 8.0, "RPBE": null, "ωB97M-V on a cluster": 7.3}, "spread_in_decades": 0.7}, {"celsius": 300, "log10_per_second": {"r²SCAN+rVV10": 8.5, "HSE06-D3(BJ)": 8.6, "rev-vdW-DF2": 9.0, "RPBE": null, "ωB97M-V on a cluster": 8.4}, "spread_in_decades": 0.6}, {"celsius": 400, "log10_per_second": {"r²SCAN+rVV10": 9.3, "HSE06-D3(BJ)": 9.4, "rev-vdW-DF2": 9.7, "RPBE": null, "ωB97M-V on a cluster": 9.2}, "spread_in_decades": 0.5}]}]}, "notes": ["A separate search over sites and conformers found no product of this equation alone that lies more than 0.05 eV below this path's.", "HSE06-D3(BJ)'s exact exchange is on VASP's coarser grid (PRECFOCK = Fast). "], "states": {"about": "All of these are r²SCAN+rVV10's, unless a key names another method. An atom's number is its place in the cell, and a bonded neighbour is any atom within about 1.3 times the sum of the covalent radii, which at a saddle can be a mere contact. Energies count from the surface before the step, with any arriving gas far away. An imaginary wavenumber is from DFT's curvature along a direction that the optimiser's model gave, so its size is roughly a lower limit. Stiff vibrations are the harmonic ones above 1300 cm⁻¹, of the atoms around the reacting bonds alone. A slab's gap and edges are those of the whole thin slab at its k-points, surface states and underside included, so they aren't the material's own. Where a molecule has no bound empty level, its LUMO is a state of its box. The dipole is the whole cell's, and is positive where its positive end is on top. Bader's charges are from VASP's smooth valence density, in basins that critic2 found, and in tests lay up to 0.23 e from those of our DFT code (about 6% of Si's, and 10% of H's). ", "in_order": [{"state": "the surface before the step", "is": "a minimum", "lengths_Å": {"N158–H160": 1.02, "H160–N98": 3.96}, "stiff_vibrations_per_cm": [1585, 3339, 3365, 3516], "bonded_neighbours_Å": {"N98": "H130 1.02, Si71 1.71, Si87 1.71", "N158": "H160 1.02, H161 1.02, Ga157 1.88", "H160": "N158 1.02"}, "bader_charges_e": {"N98": -2.02, "N158": -1.46, "H160": 0.41}, "gap_eV": {"r²SCAN+rVV10": 3.74, "HSE06-D3(BJ)": 4.24}, "band_edges_from_the_vacuum_eV": {"r²SCAN+rVV10": {"highest_filled": -4.49, "lowest_empty": -0.75}, "HSE06-D3(BJ)": {"highest_filled": -5.1, "lowest_empty": -0.86}}, "dipole_e_Å": 0.55}, {"state": "the arriving gas", "is": "a molecule of WF₆", "lengths_Å": {"W166–F168": 1.84}, "bonded_neighbours_Å": {"W166": "F167 1.84, F168 1.84, F171 1.84, F170 1.84, F169 1.84, F172 1.84", "F168": "W166 1.84"}, "bader_charges_e": {"W166": 3.44, "F168": -0.57}, "homo_lumo_gap_eV": {"r²SCAN+rVV10": 5.91, "HSE06-D3(BJ)": 7.31}}, {"state": "the adsorbed complex", "is": "a minimum off the path, the lowest that was found with the gas whole, which may lie at another site", "energy_eV": -1.5, "lengths_Å": {"W166–F168": 1.88, "W166–N162": 2.18, "W166–H165": 2.63}, "stiff_vibrations_per_cm": [1565, 3433, 3508, 3515], "bonded_neighbours_Å": {"N162": "H165 1.02, H164 1.03, Ga157 2.00, W166 2.18", "H165": "N162 1.02", "W166": "F172 1.86, F171 1.87, F170 1.87, F168 1.88, F169 1.89, F167 1.93, N162 2.18", "F168": "W166 1.88"}, "bader_charges_e": {"N162": -1.35, "H165": 0.44, "W166": 3.34, "F168": -0.61, "sum over the atoms from the gas": -0.36}, "gap_eV": {"r²SCAN+rVV10": 1.31, "HSE06-D3(BJ)": 2.21}, "dipole_e_Å": -0.46, "other_bonds_since_the_reactants": "N162–W166 formed"}, {"state": "the path's start", "is": "a minimum", "energy_eV": -1.13, "lengths_Å": {"W166–N158": 3.93, "N158–H160": 1.01, "W166–F168": 1.9, "H160–F168": 3.66, "H160–N98": 3.32}, "other_bonds_since_the_reactants": "N151–Ga157 and N162–W166 formed"}, {"state": "saddle 1", "is": "a saddle", "energy_eV": -0.77, "lengths_Å": {"W166–N158": 2.98, "N158–H160": 1.02, "W166–F168": 1.9, "H160–F168": 3.17, "H160–N98": 2.85}, "angles_deg": {"H160–N158–W166": 133, "F168–W166–N158": 65}, "stiff_vibrations_per_cm": [1597, 3417, 3547, 3549], "bonded_neighbours_Å": {"N98": "H130 1.01, Si87 1.71, Si71 1.71", "N158": "H161 1.01, H160 1.02, Ga157 1.86", "H160": "N158 1.02", "W166": "F172 1.86, F170 1.87, F167 1.88, F168 1.90, F169 1.92, F171 1.94, N162 2.19", "F168": "W166 1.90"}, "bader_charges_e": {"N98": -1.99, "N158": -1.42, "H160": 0.47, "W166": 3.33, "F168": -0.65}, "gap_eV": {"r²SCAN+rVV10": 1.98, "HSE06-D3(BJ)": 2.9}, "dipole_e_Å": -1.04, "other_bonds_since_the_reactants": "N151–Ga157 and N162–W166 formed"}, {"state": "intermediate 1", "is": "a minimum", "energy_eV": -1.4, "lengths_Å": {"W166–N158": 2.2, "N158–H160": 1.03, "W166–F168": 2.02, "H160–F168": 2.27, "H160–N98": 2.84}, "stiff_vibrations_per_cm": [1611, 3199, 3514, 3556], "bonded_neighbours_Å": {"N98": "H130 1.01, Si71 1.71, Si87 1.71", "N158": "H161 1.02, H160 1.03, Ga157 1.91, W166 2.20", "H160": "N158 1.03", "W166": "F172 1.87, F167 1.88, F170 1.91, F169 1.93, F171 1.94, F168 2.02, N158 2.20, N162 2.32", "F168": "W166 2.02"}, "bader_charges_e": {"N98": -2.0, "N158": -1.39, "H160": 0.51, "W166": 3.28, "F168": -0.71}, "gap_eV": {"r²SCAN+rVV10": 1.85, "HSE06-D3(BJ)": 2.8}, "dipole_e_Å": -0.95, "other_bonds_since_the_reactants": "N151–Ga157 and N162–W166 formed, and N133–Ga157 parted"}, {"state": "saddle 2", "is": "a saddle", "energy_eV": -0.78, "lengths_Å": {"W166–N158": 2.11, "N158–H160": 1.02, "W166–F168": 3.03, "H160–F168": 2.1, "H160–N98": 3.0}, "angles_deg": {"H160–N158–W166": 110, "F168–W166–N158": 57}, "stiff_vibrations_per_cm": [1520, 3151, 3357, 3410], "bonded_neighbours_Å": {"N98": "H130 1.02, Si71 1.70, Si87 1.71", "N158": "H160 1.02, H161 1.04, Ga157 1.93, W166 2.11", "H160": "N158 1.02", "W166": "F172 1.86, F167 1.87, F171 1.87, F170 1.88, F169 1.89, N158 2.11, N162 2.26", "F168": "none"}, "bader_charges_e": {"N98": -2.05, "N158": -1.42, "H160": 0.52, "W166": 3.25, "F168": -0.81}, "gap_eV": {"r²SCAN+rVV10": 1.23, "HSE06-D3(BJ)": 2.14}, "dipole_e_Å": -0.45, "other_bonds_since_the_reactants": "N151–Ga157 and N162–W166 formed, and N133–Ga157 parted"}, {"state": "intermediate 2", "is": "a minimum", "energy_eV": -1.18, "lengths_Å": {"W166–N158": 2.1, "N158–H160": 1.11, "W166–F168": 3.75, "H160–F168": 1.37, "H160–N98": 3.22}, "other_bonds_since_the_reactants": "N151–Ga157 and N162–W166 formed"}, {"state": "saddle 3", "is": "a saddle", "energy_eV": -1.18, "lengths_Å": {"W166–N158": 2.05, "N158–H160": 1.23, "W166–F168": 3.64, "H160–F168": 1.19, "H160–N98": 3.16}, "angles_deg": {"H160–N158–W166": 107, "F168–W166–N158": 39}, "stiff_vibrations_per_cm": [1322, 1496, 3477, 3515], "bonded_neighbours_Å": {"N98": "H130 1.01, Si71 1.70, Si87 1.71", "N158": "H161 1.02, H160 1.23, Ga157 1.95, W166 2.05", "H160": "F168 1.19, N158 1.23", "W166": "F172 1.86, F167 1.88, F170 1.88, F171 1.89, F169 1.90, N158 2.05, N162 2.22", "F168": "H160 1.19"}, "bader_charges_e": {"N98": -2.02, "N158": -1.41, "H160": 0.62, "W166": 3.22, "F168": -0.78}, "gap_eV": {"r²SCAN+rVV10": 1.57, "HSE06-D3(BJ)": 2.46}, "dipole_e_Å": -0.61, "other_bonds_since_the_reactants": "N151–Ga157 and N162–W166 formed"}, {"state": "the path's end", "is": "a minimum", "energy_eV": -1.19, "lengths_Å": {"W166–N158": 2.02, "N158–H160": 1.37, "W166–F168": 3.58, "H160–F168": 1.07, "H160–N98": 3.12}, "stiff_vibrations_per_cm": [1342, 1604, 3461, 3532], "bonded_neighbours_Å": {"N98": "H130 1.01, Si71 1.70, Si87 1.71", "N158": "H161 1.02, Ga157 1.94, W166 2.02", "H160": "F168 1.07", "W166": "F172 1.86, F167 1.89, F170 1.89, F171 1.90, F169 1.90, N158 2.02, N162 2.23", "F168": "H160 1.07"}, "bader_charges_e": {"N98": -2.02, "N158": -1.4, "H160": 0.66, "W166": 3.21, "F168": -0.79}, "gap_eV": {"r²SCAN+rVV10": 1.82, "HSE06-D3(BJ)": 2.74}, "dipole_e_Å": -0.71, "other_bonds_since_the_reactants": "N151–Ga157 and N162–W166 formed"}, {"state": "the surface after the step", "is": "a minimum", "lengths_Å": {"W166–N158": 1.89}, "stiff_vibrations_per_cm": [2789, 3434], "bonded_neighbours_Å": {"N98": "H130 1.02, Si71 1.71, Si87 1.71", "N158": "H161 1.05, Ga157 1.88, W166 1.89", "W166": "F172 1.88, F167 1.89, F170 1.92, F169 1.92, F171 1.98, N158 1.89, N162 2.28"}, "bader_charges_e": {"N98": -2.0, "N158": -1.41, "W166": 3.17}, "gap_eV": {"r²SCAN+rVV10": 2.57, "HSE06-D3(BJ)": 3.5}, "band_edges_from_the_vacuum_eV": {"r²SCAN+rVV10": {"highest_filled": -6.07, "lowest_empty": -3.5}, "HSE06-D3(BJ)": {"highest_filled": -6.7, "lowest_empty": -3.2}}, "dipole_e_Å": -0.76, "other_bonds_since_the_reactants": "N151–Ga157 and N162–W166 formed"}, {"state": "the leaving gas", "is": "a molecule of HF", "lengths_Å": {"H160–F168": 0.92}, "stiff_vibrations_per_cm": [4051], "bonded_neighbours_Å": {"H160": "F168 0.92", "F168": "H160 0.92"}, "bader_charges_e": {"H160": 0.75, "F168": -0.75}, "homo_lumo_gap_eV": {"r²SCAN+rVV10": 9.72, "HSE06-D3(BJ)": 10.72}}]}, "structures": {"about": "Positions in Å of the reacting groups and the atoms that hold them, with the vacuum along +z. The slab is periodic in its plane, so two bonded atoms may be printed a cell apart. The minima and saddles are r²SCAN+rVV10's.", "the path's start": "Si71 5.42 6.21 11.57; Si87 8.09 6.01 13.04; N98 6.40 6.21 12.96; H130 5.93 6.63 13.79; Ga157 4.55 9.11 14.60; N158 4.85 7.37 15.19; H160 4.05 6.75 15.25; H161 5.21 7.44 16.14; N162 4.39 10.36 16.14; W166 4.53 9.82 18.25; F167 3.12 11.08 18.19; F168 6.00 8.93 17.44; F169 3.14 8.76 17.54; F170 4.67 8.26 19.27; F171 5.77 11.24 18.07; F172 4.57 10.49 19.98", "saddle 1": "Si71 5.41 6.21 11.56; Si87 8.12 6.00 13.03; N98 6.43 6.20 12.93; H130 5.97 6.56 13.76; Ga157 4.54 9.06 14.57; N158 4.38 7.45 15.48; H160 4.63 6.54 15.11; H161 3.47 7.34 15.92; N162 4.61 10.12 16.24; W166 5.12 8.89 17.98; F167 4.27 10.28 18.92; F168 6.58 8.12 17.04; F169 3.26 8.62 17.64; F170 4.84 7.08 18.38; F171 6.45 10.29 17.84; F172 5.97 8.74 19.63", "saddle 2": "Si71 5.42 6.21 11.57; Si87 8.15 5.97 13.01; N98 6.46 6.22 12.91; H130 6.08 6.41 13.83; Ga157 5.01 9.37 14.62; N158 4.26 7.76 15.38; H160 4.51 6.81 15.11; H161 3.26 7.94 15.20; N162 4.41 10.01 16.38; W166 4.55 8.03 17.45; F167 4.38 9.28 18.84; F168 6.53 6.59 15.66; F169 2.70 8.34 17.46; F170 3.90 6.27 17.31; F171 6.28 8.69 17.13; F172 5.50 7.13 18.77", "saddle 3": "Si71 5.42 6.21 11.56; Si87 8.13 5.98 13.03; N98 6.44 6.19 12.92; H130 6.02 6.49 13.80; Ga157 4.49 9.13 14.58; N158 4.43 7.59 15.78; H160 5.52 7.03 15.83; H161 3.78 6.84 15.57; N162 4.29 10.11 16.27; W166 4.09 8.38 17.64; F167 3.93 9.87 18.77; F168 6.59 6.51 15.77; F169 2.31 8.90 17.24; F170 3.15 6.74 17.71; F171 5.94 8.72 17.46; F172 4.75 7.61 19.20", "the path's end": "Si71 5.42 6.20 11.56; Si87 8.13 5.99 13.03; N98 6.43 6.19 12.93; H130 6.01 6.52 13.78; Ga157 4.48 9.12 14.58; N158 4.43 7.57 15.74; H160 5.65 6.96 15.85; H161 3.83 6.79 15.50; N162 4.27 10.08 16.29; W166 4.06 8.28 17.59; F167 3.93 9.73 18.79; F168 6.61 6.48 15.83; F169 2.28 8.86 17.24; F170 3.08 6.67 17.60; F171 5.91 8.68 17.46; F172 4.73 7.40 19.08"}, "run_times": ["search for the lowest product with the learned potential PET-MAD and D3(BJ), 4 runs (170 to 172 atoms): 582 to 1,481 s each on 16 vCPUs (AMD EPYC, Intel Xeon).", "first guesses at the step's saddles with the learned potential PET-MAD and D3(BJ), 4 runs (170 to 172 atoms): 449 to 1,197 s each on 16 vCPUs (AMD EPYC, Intel Xeon).", "relaxations with a learned potential, and not DFT, 5 runs (165 to 172 atoms): 27 to 54 s each on one shared H100.", "checks of the proposed structures with the learned potential PET-MAD and D3(BJ), 5 runs (170 to 172 atoms): 49 to 649 s each on 8 vCPUs (AMD EPYC, Intel Xeon).", "search for the step's paths with the learned potential PET-MAD and D3(BJ) (172 atoms): 6,943 s on 16 vCPUs (AMD EPYC).", "searches for saddles and their ends with a learned potential, and not DFT, 3 runs (172 atoms): 40 to 260 s each on one shared H100.", "single points of a molecule or a capped cluster in HSE06-D3(BJ), ωB97M-V, r²SCAN+rVV10, in a triple-zeta basis, in PySCF (34 atoms): 273 s on 16 vCPUs (AMD EPYC).", "single points of a molecule or a capped cluster in HSE06-D3(BJ), ωB97M-V, r²SCAN+rVV10, in a triple-zeta basis, in PySCF, 2 runs (2 to 7 atoms): 5 to 69 s each on 8 vCPUs (AMD EPYC, Intel Xeon).", "single points of a molecule or a capped cluster in HSE06-D3(BJ), ωB97M-V, r²SCAN+rVV10, in a triple-zeta basis, in PySCF, 7 runs (39 to 41 atoms): 517 to 678 s each on 32 vCPUs (AMD EPYC, Intel Xeon)."]}